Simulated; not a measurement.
{"formula": "Y2Co3Al9", "space_group": "Cmcm", "property": "shifts of the vibrations at Γ with pressure", "method": {"name": "harmonic modes at Γ, from force constants by perturbation theory in r²SCAN, in cells with 2% less and more volume, with the shape and atoms relaxed", "program": "The DFT code, with our own scripts for the modes and their slopes", "known_error": "In our only test on a metal, Sb, the slope was nearly twice the measured one, while in 14 insulators without moments, half of 62 measured slopes, all under 10 cm⁻¹ per GPa, were met within 0.4."}, "notes": ["A Grüneisen parameter is −d ln ν/d ln V, and a slope is that times the frequency over the bulk modulus, both at zero pressure and 0 K.", "In our tests, two codes' Grüneisen parameters differed by up to 0.15 for lines above 170 cm⁻¹, and mostly by up to 0.4 for those from 90 to 150, and none under 90 was compared. For a line near 90 cm⁻¹ that pressure softens fast, they were −5.9 and −4.4.", "In our tests on 20 non-magnetic metals in r²SCAN, 1.5 times the k-points along each axis changed the highest line's Grüneisen parameter by 3% or less in 18, and by 10 and 14% in the other two.", "The k-points can move a metal's low modes far: in our tests a denser mesh raised one by half in one metal, and made a large imaginary one real in another."], "caution": "Some of these results are doubtful; see the notes after them.", "values": {"highest_mode_slope_cm-1_per_GPa": 4.6, "highest_mode_gruneisen_parameter": 1.35, "least_gruneisen_parameter_of_modes_from_50_cm-1": 1.0, "modes": [{"frequency_cm-1": 114, "symmetry": "B2u", "allowed_in": "infrared", "gruneisen_parameter": 1.3, "slope_cm-1_per_GPa": 1.2, "kinetic_energy_and_motion": "Y 67%, Al 24%"}, {"frequency_cm-1": 115, "symmetry": "B1g", "allowed_in": "Raman", "gruneisen_parameter": 1.3, "slope_cm-1_per_GPa": 1.2, "kinetic_energy_and_motion": "Y 66%, Al 27%"}, {"frequency_cm-1": 122, "symmetry": "Ag", "allowed_in": "Raman", "gruneisen_parameter": 1.3, "slope_cm-1_per_GPa": 1.3, "kinetic_energy_and_motion": "Y 74%, Al 26%"}, {"frequency_cm-1": 123, "symmetry": "B1u", "allowed_in": "infrared", "gruneisen_parameter": 1.4, "slope_cm-1_per_GPa": 1.5, "kinetic_energy_and_motion": "Co 67%, Al 31%"}, {"frequency_cm-1": 129, "symmetry": "Ag", "allowed_in": "Raman", "gruneisen_parameter": 1.4, "slope_cm-1_per_GPa": 1.5, "kinetic_energy_and_motion": "Y 67%, Al 31%"}, {"frequency_cm-1": 136, "symmetry": "B3u", "allowed_in": "infrared", "gruneisen_parameter": 1.4, "slope_cm-1_per_GPa": 1.6, "kinetic_energy_and_motion": "Y 82%, Al 17%"}, {"frequency_cm-1": 140, "symmetry": "Au", "allowed_in": "neither Raman nor infrared", "gruneisen_parameter": 1.4, "slope_cm-1_per_GPa": 1.6, "kinetic_energy_and_motion": "Co 62%, Al 31%"}, {"frequency_cm-1": 141, "symmetry": "B1g", "allowed_in": "Raman", "gruneisen_parameter": 1.5, "slope_cm-1_per_GPa": 1.8, "kinetic_energy_and_motion": "Y 81%, Al 16%"}, {"frequency_cm-1": 144, "symmetry": "Au", "allowed_in": "neither Raman nor infrared", "gruneisen_parameter": 1.4, "slope_cm-1_per_GPa": 1.7, "kinetic_energy_and_motion": "Y 74%, Al 17%"}, {"frequency_cm-1": 145, "symmetry": "B1u", "allowed_in": "infrared", "gruneisen_parameter": 1.5, "slope_cm-1_per_GPa": 1.9, "kinetic_energy_and_motion": "Y 41%, Co 40%, Al 18%"}, {"frequency_cm-1": 151, "symmetry": "B2g", "allowed_in": "Raman", "gruneisen_parameter": 1.5, "slope_cm-1_per_GPa": 1.9, "kinetic_energy_and_motion": "Y 86%"}, {"frequency_cm-1": 151, "symmetry": "B2u", "allowed_in": "infrared", "gruneisen_parameter": 1.9, "slope_cm-1_per_GPa": 2.5, "kinetic_energy_and_motion": "Al 64%, Co 20%, Y 16%"}, {"frequency_cm-1": 160, "symmetry": "B3g", "allowed_in": "Raman", "gruneisen_parameter": 1.4, "slope_cm-1_per_GPa": 1.8, "kinetic_energy_and_motion": "Y 74%, Al 25%"}, {"frequency_cm-1": 163, "symmetry": "B2g", "allowed_in": "Raman", "gruneisen_parameter": 1.0, "slope_cm-1_per_GPa": 1.4, "kinetic_energy_and_motion": "Co 75%, Al 25%"}, {"frequency_cm-1": 173, "symmetry": "B3u", "allowed_in": "infrared", "gruneisen_parameter": 1.6, "slope_cm-1_per_GPa": 2.3, "kinetic_energy_and_motion": "Y 59%, Co 37%"}, {"frequency_cm-1": 173, "symmetry": "B1u", "allowed_in": "infrared", "gruneisen_parameter": 1.28, "slope_cm-1_per_GPa": 1.9, "kinetic_energy_and_motion": "Co 76%, Al 23%"}, {"frequency_cm-1": 177, "symmetry": "B2u", "allowed_in": "infrared", "gruneisen_parameter": 1.89, "slope_cm-1_per_GPa": 2.8, "kinetic_energy_and_motion": "Al 36%, Y 36%, Co 28%"}, {"frequency_cm-1": 181, "symmetry": "B3g", "allowed_in": "Raman", "gruneisen_parameter": 2.02, "slope_cm-1_per_GPa": 3.1, "kinetic_energy_and_motion": "Al 84%"}, {"frequency_cm-1": 185, "symmetry": "Ag", "allowed_in": "Raman", "gruneisen_parameter": 1.67, "slope_cm-1_per_GPa": 2.6, "kinetic_energy_and_motion": "Al 73%, Y 24%"}, {"frequency_cm-1": 193, "symmetry": "B2u", "allowed_in": "infrared", "gruneisen_parameter": 1.63, "slope_cm-1_per_GPa": 2.6, "kinetic_energy_and_motion": "Co 88%"}, {"frequency_cm-1": 201, "symmetry": "B3u", "allowed_in": "infrared", "gruneisen_parameter": 1.04, "slope_cm-1_per_GPa": 1.8, "kinetic_energy_and_motion": "Co 60%, Al 35%"}, {"frequency_cm-1": 201, "symmetry": "B1g", "allowed_in": "Raman", "gruneisen_parameter": 1.55, "slope_cm-1_per_GPa": 2.6, "kinetic_energy_and_motion": "Co 83%"}, {"frequency_cm-1": 204, "symmetry": "B1g", "allowed_in": "Raman", "gruneisen_parameter": 1.01, "slope_cm-1_per_GPa": 1.7, "kinetic_energy_and_motion": "Al 68%, Co 23%"}, {"frequency_cm-1": 204, "symmetry": "B1u", "allowed_in": "infrared", "gruneisen_parameter": 1.75, "slope_cm-1_per_GPa": 3.0, "kinetic_energy_and_motion": "Al 75%, Co 21%"}, {"frequency_cm-1": 205, "symmetry": "B2g", "allowed_in": "Raman", "gruneisen_parameter": 1.39, "slope_cm-1_per_GPa": 2.4, "kinetic_energy_and_motion": "Co 74%, Al 23%"}, {"frequency_cm-1": 209, "symmetry": "B2u", "allowed_in": "infrared", "gruneisen_parameter": 1.81, "slope_cm-1_per_GPa": 3.2, "kinetic_energy_and_motion": "Co 80%"}, {"frequency_cm-1": 213, "symmetry": "Au", "allowed_in": "neither Raman nor infrared", "gruneisen_parameter": 1.31, "slope_cm-1_per_GPa": 2.3, "kinetic_energy_and_motion": "Co 88%"}, {"frequency_cm-1": 214, "symmetry": "B1u", "allowed_in": "infrared", "gruneisen_parameter": 1.43, "slope_cm-1_per_GPa": 2.6, "kinetic_energy_and_motion": "Co 64%, Al 34%"}, {"frequency_cm-1": 217, "symmetry": "B1g", "allowed_in": "Raman", "gruneisen_parameter": 1.53, "slope_cm-1_per_GPa": 2.8, "kinetic_energy_and_motion": "Co 63%, Al 35%"}, {"frequency_cm-1": 222, "symmetry": "B3g", "allowed_in": "Raman", "gruneisen_parameter": 1.44, "slope_cm-1_per_GPa": 2.7, "kinetic_energy_and_motion": "Co 87%"}, {"frequency_cm-1": 227, "symmetry": "Ag", "allowed_in": "Raman", "gruneisen_parameter": 1.37, "slope_cm-1_per_GPa": 2.6, "kinetic_energy_and_motion": "Co 84%"}, {"frequency_cm-1": 228, "symmetry": "B2u", "allowed_in": "infrared", "gruneisen_parameter": 1.51, "slope_cm-1_per_GPa": 2.9, "kinetic_energy_and_motion": "Co 70%, Al 27%"}, {"frequency_cm-1": 230, "symmetry": "B3u", "allowed_in": "infrared", "gruneisen_parameter": 1.24, "slope_cm-1_per_GPa": 2.4, "kinetic_energy_and_motion": "Al 78%, Co 18%"}, {"frequency_cm-1": 239, "symmetry": "B3u", "allowed_in": "infrared", "gruneisen_parameter": 1.13, "slope_cm-1_per_GPa": 2.3, "kinetic_energy_and_motion": "Al 80%, Co 20%"}, {"frequency_cm-1": 241, "symmetry": "B2g", "allowed_in": "Raman", "gruneisen_parameter": 1.76, "slope_cm-1_per_GPa": 3.6, "kinetic_energy_and_motion": "Al 72%, Co 27%"}, {"frequency_cm-1": 242, "symmetry": "B1u", "allowed_in": "infrared", "gruneisen_parameter": 1.67, "slope_cm-1_per_GPa": 3.4, "kinetic_energy_and_motion": "Al 80%, Co 20%"}, {"frequency_cm-1": 249, "symmetry": "B1g", "allowed_in": "Raman", "gruneisen_parameter": 1.25, "slope_cm-1_per_GPa": 2.6, "kinetic_energy_and_motion": "Al 92%"}, {"frequency_cm-1": 254, "symmetry": "B2u", "allowed_in": "infrared", "gruneisen_parameter": 1.6, "slope_cm-1_per_GPa": 3.4, "kinetic_energy_and_motion": "Al 77%, Co 20%"}, {"frequency_cm-1": 260, "symmetry": "B2u", "allowed_in": "infrared", "gruneisen_parameter": 1.24, "slope_cm-1_per_GPa": 2.7, "kinetic_energy_and_motion": "Al 74%, Co 23%"}, {"frequency_cm-1": 260, "symmetry": "B1g", "allowed_in": "Raman", "gruneisen_parameter": 1.6, "slope_cm-1_per_GPa": 3.5, "kinetic_energy_and_motion": "Al 82%"}, {"frequency_cm-1": 262, "symmetry": "Au", "allowed_in": "neither Raman nor infrared", "gruneisen_parameter": 1.56, "slope_cm-1_per_GPa": 3.4, "kinetic_energy_and_motion": "Al 93%"}, {"frequency_cm-1": 263, "symmetry": "B2g", "allowed_in": "Raman", "gruneisen_parameter": 1.26, "slope_cm-1_per_GPa": 2.8, "kinetic_energy_and_motion": "Al 94%"}, {"frequency_cm-1": 264, "symmetry": "B3g", "allowed_in": "Raman", "gruneisen_parameter": 1.85, "slope_cm-1_per_GPa": 4.1, "kinetic_energy_and_motion": "Al 91%"}, {"frequency_cm-1": 267, "symmetry": "Ag", "allowed_in": "Raman", "gruneisen_parameter": 1.25, "slope_cm-1_per_GPa": 2.8, "kinetic_energy_and_motion": "Al 80%, Y 16%"}, {"frequency_cm-1": 269, "symmetry": "B1u", "allowed_in": "infrared", "gruneisen_parameter": 1.74, "slope_cm-1_per_GPa": 3.9, "kinetic_energy_and_motion": "Al 69%, Co 28%"}, {"frequency_cm-1": 269, "symmetry": "B2u", "allowed_in": "infrared", "gruneisen_parameter": 1.52, "slope_cm-1_per_GPa": 3.4, "kinetic_energy_and_motion": "Al 83%"}, {"frequency_cm-1": 275, "symmetry": "B1g", "allowed_in": "Raman", "gruneisen_parameter": 1.43, "slope_cm-1_per_GPa": 3.3, "kinetic_energy_and_motion": "Al 81%"}, {"frequency_cm-1": 277, "symmetry": "Au", "allowed_in": "neither Raman nor infrared", "gruneisen_parameter": 1.61, "slope_cm-1_per_GPa": 3.8, "kinetic_energy_and_motion": "Al 95%"}, {"frequency_cm-1": 277, "symmetry": "B1u", "allowed_in": "infrared", "gruneisen_parameter": 1.96, "slope_cm-1_per_GPa": 4.6, "kinetic_energy_and_motion": "Al 64%, Co 35%"}, {"frequency_cm-1": 278, "symmetry": "B3u", "allowed_in": "infrared", "gruneisen_parameter": 1.27, "slope_cm-1_per_GPa": 3.0, "kinetic_energy_and_motion": "Al 92%"}, {"frequency_cm-1": 279, "symmetry": "B3g", "allowed_in": "Raman", "gruneisen_parameter": 1.89, "slope_cm-1_per_GPa": 4.5, "kinetic_energy_and_motion": "Al 96%"}, {"frequency_cm-1": 281, "symmetry": "Ag", "allowed_in": "Raman", "gruneisen_parameter": 1.19, "slope_cm-1_per_GPa": 2.8, "kinetic_energy_and_motion": "Al 98%"}, {"frequency_cm-1": 282, "symmetry": "B3u", "allowed_in": "infrared", "gruneisen_parameter": 1.7, "slope_cm-1_per_GPa": 4.0, "kinetic_energy_and_motion": "Al 62%, Co 32%"}, {"frequency_cm-1": 287, "symmetry": "B2u", "allowed_in": "infrared", "gruneisen_parameter": 1.49, "slope_cm-1_per_GPa": 3.6, "kinetic_energy_and_motion": "Al 66%, Y 20%"}, {"frequency_cm-1": 290, "symmetry": "Au", "allowed_in": "neither Raman nor infrared", "gruneisen_parameter": 1.9, "slope_cm-1_per_GPa": 4.7, "kinetic_energy_and_motion": "Al 68%, Co 32%"}, {"frequency_cm-1": 303, "symmetry": "B3g", "allowed_in": "Raman", "gruneisen_parameter": 1.02, "slope_cm-1_per_GPa": 2.6, "kinetic_energy_and_motion": "Al 99%"}, {"frequency_cm-1": 306, "symmetry": "Ag", "allowed_in": "Raman", "gruneisen_parameter": 1.23, "slope_cm-1_per_GPa": 3.2, "kinetic_energy_and_motion": "Al 94%"}, {"frequency_cm-1": 314, "symmetry": "B2g", "allowed_in": "Raman", "gruneisen_parameter": 2.1, "slope_cm-1_per_GPa": 5.6, "kinetic_energy_and_motion": "Al 85%"}, {"frequency_cm-1": 315, "symmetry": "B3u", "allowed_in": "infrared", "gruneisen_parameter": 1.46, "slope_cm-1_per_GPa": 3.9, "kinetic_energy_and_motion": "Al 97%"}, {"frequency_cm-1": 317, "symmetry": "B1u", "allowed_in": "infrared", "gruneisen_parameter": 2.07, "slope_cm-1_per_GPa": 5.5, "kinetic_energy_and_motion": "Al 85%"}, {"frequency_cm-1": 318, "symmetry": "B1g", "allowed_in": "Raman", "gruneisen_parameter": 1.38, "slope_cm-1_per_GPa": 3.7, "kinetic_energy_and_motion": "Al 96%"}, {"frequency_cm-1": 322, "symmetry": "B2u", "allowed_in": "infrared", "gruneisen_parameter": 1.29, "slope_cm-1_per_GPa": 3.5, "kinetic_energy_and_motion": "Al 97%"}, {"frequency_cm-1": 322, "symmetry": "Ag", "allowed_in": "Raman", "gruneisen_parameter": 1.33, "slope_cm-1_per_GPa": 3.6, "kinetic_energy_and_motion": "Al 93%"}, {"frequency_cm-1": 328, "symmetry": "B2u", "allowed_in": "infrared", "gruneisen_parameter": 1.42, "slope_cm-1_per_GPa": 3.9, "kinetic_energy_and_motion": "Al 95%"}, {"frequency_cm-1": 334, "symmetry": "B3g", "allowed_in": "Raman", "gruneisen_parameter": 1.55, "slope_cm-1_per_GPa": 4.3, "kinetic_energy_and_motion": "Al 97%"}, {"frequency_cm-1": 337, "symmetry": "B1u", "allowed_in": "infrared", "gruneisen_parameter": 1.31, "slope_cm-1_per_GPa": 3.7, "kinetic_energy_and_motion": "Al 85%"}, {"frequency_cm-1": 340, "symmetry": "Au", "allowed_in": "neither Raman nor infrared", "gruneisen_parameter": 1.36, "slope_cm-1_per_GPa": 3.9, "kinetic_energy_and_motion": "Al 89%"}, {"frequency_cm-1": 348, "symmetry": "Ag", "allowed_in": "Raman", "gruneisen_parameter": 1.4, "slope_cm-1_per_GPa": 4.1, "kinetic_energy_and_motion": "Al 93%"}, {"frequency_cm-1": 352, "symmetry": "B2g", "allowed_in": "Raman", "gruneisen_parameter": 1.48, "slope_cm-1_per_GPa": 4.4, "kinetic_energy_and_motion": "Al 91%"}, {"frequency_cm-1": 354, "symmetry": "B1g", "allowed_in": "Raman", "gruneisen_parameter": 1.32, "slope_cm-1_per_GPa": 3.9, "kinetic_energy_and_motion": "Al 97%"}, {"frequency_cm-1": 359, "symmetry": "B2g", "allowed_in": "Raman", "gruneisen_parameter": 1.33, "slope_cm-1_per_GPa": 4.0, "kinetic_energy_and_motion": "Al 99%"}, {"frequency_cm-1": 362, "symmetry": "Ag", "allowed_in": "Raman", "gruneisen_parameter": 1.3, "slope_cm-1_per_GPa": 4.0, "kinetic_energy_and_motion": "Al 99%"}, {"frequency_cm-1": 362, "symmetry": "B1u", "allowed_in": "infrared", "gruneisen_parameter": 1.79, "slope_cm-1_per_GPa": 5.5, "kinetic_energy_and_motion": "Al 95%"}, {"frequency_cm-1": 364, "symmetry": "B2u", "allowed_in": "infrared", "gruneisen_parameter": 1.24, "slope_cm-1_per_GPa": 3.8, "kinetic_energy_and_motion": "Al 96%"}, {"frequency_cm-1": 371, "symmetry": "B3u", "allowed_in": "infrared", "gruneisen_parameter": 1.44, "slope_cm-1_per_GPa": 4.5, "kinetic_energy_and_motion": "Al 94%"}, {"frequency_cm-1": 373, "symmetry": "B3g", "allowed_in": "Raman", "gruneisen_parameter": 1.63, "slope_cm-1_per_GPa": 5.1, "kinetic_energy_and_motion": "Al 97%"}, {"frequency_cm-1": 384, "symmetry": "Au", "allowed_in": "neither Raman nor infrared", "gruneisen_parameter": 1.35, "slope_cm-1_per_GPa": 4.4, "kinetic_energy_and_motion": "Al 99%"}, {"frequency_cm-1": 390, "symmetry": "B3u", "allowed_in": "infrared", "gruneisen_parameter": 1.41, "slope_cm-1_per_GPa": 4.6, "kinetic_energy_and_motion": "Al 99%"}, {"frequency_cm-1": 392, "symmetry": "B1g", "allowed_in": "Raman", "gruneisen_parameter": 1.59, "slope_cm-1_per_GPa": 5.3, "kinetic_energy_and_motion": "Al 98%"}, {"frequency_cm-1": 400, "symmetry": "Ag", "allowed_in": "Raman", "gruneisen_parameter": 1.29, "slope_cm-1_per_GPa": 4.3, "kinetic_energy_and_motion": "Al 99%"}, {"frequency_cm-1": 404, "symmetry": "B3g", "allowed_in": "Raman", "gruneisen_parameter": 1.35, "slope_cm-1_per_GPa": 4.6, "kinetic_energy_and_motion": "Al 100%"}], "bulk_modulus_GPa": 119, "percent_change_of_axes_for_1_percent_of_volume": {"a": 0.31, "b": 0.27, "c": 0.42}}, "structure": {"cell": {"a": 12.646, "b": 7.432, "c": 9.242}, "sites": [["Y", "8g", 0.1597, 0.1676, 0.25], ["Co", "4a", 0, 0, 0], ["Co", "8e", 0.329, 0, 0], ["Al", "4c", 0, 0.8736, 0.25], ["Al", "8f", 0, 0.3321, 0.0374], ["Al", "8g", 0.1073, 0.5538, 0.25], ["Al", "16h", 0.1688, 0.1667, 0.571]], "relaxed_in": "r²SCAN", "starting_structure": "a measured one from the Crystallography Open Database"}, "ground_state": {"method": "r²SCAN", "program": "dft", "energy_above_hull_meV_per_atom": 0, "magnetic_order": "none"}, "notes_on_the_results": {"notes": ["If it's really a metal, free electrons largely hide the infrared lines.", "A separate calculation of its harmonic spectrum, by frozen waves, found no imaginary mode at its own wavevectors."]}, "run_times": {"this_property": ["r²SCAN relaxation in a fixed cell, 6 runs (28 atoms, 240 k-points): from 43 s (2 steps) to 88 s (4 steps) on 16 vCPUs (Intel Xeon), summing to 6.5 min.", "r²SCAN DFPT Γ-point phonons with their ground state, 3 runs (28 atoms, 240 k-points): 2.4 to 3.4 h each on 16 vCPUs (Intel Xeon), summing to 8.8 h.", "Together these used 142 vCPU-hours."]}}